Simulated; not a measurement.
{"formula": "GeVMoO6", "space_group": "Pc", "property": "infrared spectrum", "method": {"name": "r²SCAN+U (U = 1 eV on V and 2.7 eV on Mo), from the harmonic vibrations at Γ and the Born charges, with those charges from Berry phases, and with the electronic permittivity in HSE06", "program": "dft", "known_error": "In our tests of r²SCAN on 200 measured infrared and Raman lines of 41 crystals, half of the frequencies were within 1.6% and nine in ten within 7%, soft ones worst, but no intensity was compared with a measurement; none of those tests was on a magnet."}, "notes": ["In our tests HSE06's electronic permittivity was 5% below the measured one in MnO, and 7 to 25% below PBEsol+U's in four oxides.", "By symmetry, the optical modes are 25A′ + 26A″, seen in both Raman and infrared spectra.", "Only a few kinds of bond are examined in naming a mode's motion, so it may also stretch others.", "The lines are at their harmonic, transverse frequencies. Stability away from Γ wasn't calculated. Intensities are areas, averaged over directions and for a mole of the formula as it's written. A relative one has the largest as 100. Brackets give the direction of the field that is absorbed. Only the main shares of the kinetic energy are given.", "The remaining notes are on the crystal's structure and ground state.", "The gap in r²SCAN+U may be too narrow, but a U on Mo or W can also open a gap in a crystal that is really a metal.", "r²SCAN+U can choose the wrong magnetic order, or give one to a crystal that really has none.", "A U can give moments to a compound with one d electron that really has none, as it does the metal SrVO₃, and VO₂, whose ions really pair.", "With a U, an order of the d orbitals can distort a crystal far more than it really does."], "structure": {"cell": {"a": 4.525, "b": 4.526, "c": 10.027, "beta": 116.26}, "sites": [["Ge", "2a", 0, 0.2483, 0], ["V", "2a", 0.3226, 0.2549, 0.3331], ["Mo", "2a", 0.6647, 0.2516, 0.6645], ["O", "2a", 0.0475, 0.4571, 0.843], ["O", "2a", 0.2899, 0.0378, 0.4919], ["O", "2a", 0.3537, 0.4352, 0.1621], ["O", "2a", 0.6463, 0.0575, 0.8391], ["O", "2a", 0.7045, 0.4502, 0.4959], ["O", "2a", 0.9787, 0.0583, 0.1631]], "relaxed_in": "r²SCAN+U (U = 1 eV on V and 2.7 eV on Mo)", "starting_structure": "a calculated one from the Alexandria database"}, "values": {"infrared_active_lines": 51, "strongest_line_cm-1": 416, "its_intensity_km_per_mol": 2972, "total_intensity_km_per_mol": 12733, "highest_polar_longitudinal_frequency_cm-1": 791, "lines": [{"frequency_cm-1": 138, "symmetry": "A″ (∥ b)", "relative_intensity": 0, "raman_active": true, "kinetic_energy": "Mo 55%, Ge 35%"}, {"frequency_cm-1": 141, "symmetry": "A′ (⊥ b)", "relative_intensity": 1, "raman_active": true, "kinetic_energy": "Mo 52%, Ge 39%"}, {"frequency_cm-1": 154, "symmetry": "A′ (⊥ b)", "relative_intensity": 0, "raman_active": true, "kinetic_energy": "O 86%"}, {"frequency_cm-1": 162, "symmetry": "A″ (∥ b)", "relative_intensity": 2, "raman_active": true, "kinetic_energy": "V 43%, Ge 32%, Mo 16%"}, {"frequency_cm-1": 165, "symmetry": "A′ (⊥ b)", "relative_intensity": 2, "raman_active": true, "kinetic_energy": "V 41%, O 23%, Ge 19%"}, {"frequency_cm-1": 182, "symmetry": "A″ (∥ b)", "relative_intensity": 2, "raman_active": true, "kinetic_energy": "Mo 42%, Ge 26%, V 21%"}, {"frequency_cm-1": 230, "symmetry": "A″ (∥ b)", "relative_intensity": 0, "raman_active": true, "kinetic_energy": "O 93%"}, {"frequency_cm-1": 263, "symmetry": "A′ (⊥ b)", "relative_intensity": 4, "raman_active": true, "kinetic_energy": "Mo 59%, Ge 19%, O 19%"}, {"frequency_cm-1": 266, "symmetry": "A″ (∥ b)", "relative_intensity": 4, "raman_active": true, "kinetic_energy": "Mo 40%, Ge 31%, O 19%"}, {"frequency_cm-1": 274, "symmetry": "A″ (∥ b)", "relative_intensity": 0, "raman_active": true, "kinetic_energy": "Mo 48%, O 21%, Ge 20%"}, {"frequency_cm-1": 279, "symmetry": "A′ (⊥ b)", "relative_intensity": 52, "raman_active": true, "kinetic_energy": "O 70%, Ge 25%"}, {"frequency_cm-1": 284, "symmetry": "A″ (∥ b)", "relative_intensity": 2, "raman_active": true, "kinetic_energy": "O 92%"}, {"frequency_cm-1": 289, "symmetry": "A″ (∥ b)", "relative_intensity": 38, "raman_active": true, "kinetic_energy": "O 72%, Ge 16%"}, {"frequency_cm-1": 301, "symmetry": "A′ (⊥ b)", "relative_intensity": 3, "raman_active": true, "kinetic_energy": "V 59%, Ge 30%"}, {"frequency_cm-1": 306, "symmetry": "A″ (∥ b)", "relative_intensity": 8, "raman_active": true, "kinetic_energy": "V 54%, Ge 25%, O 19%"}, {"frequency_cm-1": 312, "symmetry": "A′ (⊥ b)", "relative_intensity": 3, "raman_active": true, "kinetic_energy": "Mo 41%, O 31%"}, {"frequency_cm-1": 323, "symmetry": "A″ (∥ b)", "relative_intensity": 1, "raman_active": true, "kinetic_energy": "O 59%, V 25%"}, {"frequency_cm-1": 325, "symmetry": "A′ (⊥ b)", "relative_intensity": 6, "raman_active": true, "kinetic_energy": "O 53%, Ge 23%, Mo 20%"}, {"frequency_cm-1": 329, "symmetry": "A″ (∥ b)", "relative_intensity": 0, "raman_active": true, "kinetic_energy": "O 46%, V 33%, Ge 15%"}, {"frequency_cm-1": 334, "symmetry": "A′ (⊥ b)", "relative_intensity": 17, "raman_active": true, "kinetic_energy": "O 78%"}, {"frequency_cm-1": 337, "symmetry": "A″ (∥ b)", "relative_intensity": 14, "raman_active": true, "kinetic_energy": "O 78%, Ge 15%"}, {"frequency_cm-1": 359, "symmetry": "A′ (⊥ b)", "relative_intensity": 2, "raman_active": true, "kinetic_energy": "V 64%, Ge 30%"}, {"frequency_cm-1": 365, "symmetry": "A′ (⊥ b)", "relative_intensity": 6, "raman_active": true, "kinetic_energy": "V 38%, O 25%, Ge 23%"}, {"frequency_cm-1": 368, "symmetry": "A″ (∥ b)", "relative_intensity": 0, "raman_active": true, "kinetic_energy": "V 39%, O 24%, Ge 23%"}, {"frequency_cm-1": 373, "symmetry": "A′ (⊥ b)", "relative_intensity": 0, "raman_active": true, "kinetic_energy": "O 98%"}, {"frequency_cm-1": 416, "symmetry": "A′ (⊥ b)", "relative_intensity": 100, "raman_active": true, "kinetic_energy": "O 72%"}, {"frequency_cm-1": 421, "symmetry": "A′ (⊥ b)", "relative_intensity": 1, "raman_active": true, "kinetic_energy": "O 100%"}, {"frequency_cm-1": 442, "symmetry": "A″ (∥ b)", "relative_intensity": 0, "raman_active": true, "kinetic_energy": "O 99%"}, {"frequency_cm-1": 462, "symmetry": "A′ (⊥ b)", "relative_intensity": 3, "raman_active": true, "kinetic_energy": "O 97%"}, {"frequency_cm-1": 467, "symmetry": "A″ (∥ b)", "relative_intensity": 2, "raman_active": true, "kinetic_energy": "O 99%"}, {"frequency_cm-1": 474, "symmetry": "A″ (∥ b)", "relative_intensity": 0, "raman_active": true, "kinetic_energy": "O 95%", "motion": "stretches V–O"}, {"frequency_cm-1": 476, "symmetry": "A′ (⊥ b)", "relative_intensity": 11, "raman_active": true, "kinetic_energy": "O 94%", "motion": "stretches Ge–O and V–O"}, {"frequency_cm-1": 508, "symmetry": "A′ (⊥ b)", "relative_intensity": 2, "raman_active": true, "kinetic_energy": "O 97%", "motion": "stretches Ge–O and V–O"}, {"frequency_cm-1": 515, "symmetry": "A″ (∥ b)", "relative_intensity": 1, "raman_active": true, "kinetic_energy": "O 97%"}, {"frequency_cm-1": 521, "symmetry": "A′ (⊥ b)", "relative_intensity": 6, "raman_active": true, "kinetic_energy": "O 96%", "motion": "stretches Ge–O"}, {"frequency_cm-1": 528, "symmetry": "A″ (∥ b)", "relative_intensity": 4, "raman_active": true, "kinetic_energy": "O 93%"}, {"frequency_cm-1": 532, "symmetry": "A″ (∥ b)", "relative_intensity": 27, "raman_active": true, "kinetic_energy": "O 94%"}, {"frequency_cm-1": 536, "symmetry": "A′ (⊥ b)", "relative_intensity": 18, "raman_active": true, "kinetic_energy": "O 96%"}, {"frequency_cm-1": 537, "symmetry": "A″ (∥ b)", "relative_intensity": 4, "raman_active": true, "kinetic_energy": "O 94%"}, {"frequency_cm-1": 549, "symmetry": "A′ (⊥ b)", "relative_intensity": 15, "raman_active": true, "kinetic_energy": "O 93%"}, {"frequency_cm-1": 558, "symmetry": "A″ (∥ b)", "relative_intensity": 4, "raman_active": true, "kinetic_energy": "O 98%", "motion": "stretches Ge–O and V–O"}, {"frequency_cm-1": 570, "symmetry": "A′ (⊥ b)", "relative_intensity": 12, "raman_active": true, "kinetic_energy": "O 98%", "motion": "stretches V–O"}, {"frequency_cm-1": 619, "symmetry": "A′ (⊥ b)", "relative_intensity": 2, "raman_active": true, "kinetic_energy": "O 98%"}, {"frequency_cm-1": 635, "symmetry": "A″ (∥ b)", "relative_intensity": 24, "raman_active": true, "kinetic_energy": "O 86%", "motion": "stretches Ge–O and V–O"}, {"frequency_cm-1": 652, "symmetry": "A″ (∥ b)", "relative_intensity": 2, "raman_active": true, "kinetic_energy": "O 88%", "motion": "stretches V–O and Ge–O"}, {"frequency_cm-1": 655, "symmetry": "A′ (⊥ b)", "relative_intensity": 15, "raman_active": true, "kinetic_energy": "O 94%", "motion": "stretches Ge–O"}, {"frequency_cm-1": 685, "symmetry": "A″ (∥ b)", "relative_intensity": 2, "raman_active": true, "kinetic_energy": "O 87%"}, {"frequency_cm-1": 707, "symmetry": "A″ (∥ b)", "relative_intensity": 0, "raman_active": true, "kinetic_energy": "O 90%", "motion": "stretches Ge–O and V–O"}, {"frequency_cm-1": 723, "symmetry": "A′ (⊥ b)", "relative_intensity": 1, "raman_active": true, "kinetic_energy": "O 99%", "motion": "stretches Ge–O and V–O"}, {"frequency_cm-1": 763, "symmetry": "A′ (⊥ b)", "relative_intensity": 1, "raman_active": true, "kinetic_energy": "O 100%", "motion": "stretches Ge–O"}, {"frequency_cm-1": 790, "symmetry": "A″ (∥ b)", "relative_intensity": 0, "raman_active": true, "kinetic_energy": "O 98%", "motion": "stretches Ge–O"}]}, "ground_state": {"method": "r²SCAN+U", "program": "dft", "energy_above_hull_meV_per_atom": 16, "magnetic_order": "antiferromagnetic"}, "notes_on_the_results": {"notes": ["The Born charges, as means over directions and each element's atoms, are 4.89 for Ge, 5.63 for V, 5.13 for Mo and −2.61 for O. A line's dipole needn't follow from the mean Born charges, since their principal values run from 4.27 to 6.65 for V, from 3.23 to 6.18 for Mo and from −4.32 to −1.18 for O.", "The remaining notes are on the crystal's structure and ground state.", "The crystal's relaxation began in space group P4_2nm with 18 atoms in the primitive cell, and didn't keep that symmetry."]}, "run_times": {"this_property": ["r²SCAN+U finite-difference Γ-point phonons with their ground state (18 atoms, 120 k-points, spin-polarised): 45 min on 16 vCPUs (Intel Xeon).", "r²SCAN+U single point with Berry-phase polarisation, 55 runs (18 atoms, 320 k-points, spin-polarised): 57 s to 2.7 min each on 16 vCPUs, summing to 82 min.", "HSE06 single point (18 atoms, 48 k-points, spin-polarised): 8.9 min on 16 vCPUs (Intel Xeon).", "HSE06 DFPT permittivity and Born charges with their ground state (18 atoms, 48 k-points, further k-points of its own for the field's response, spin-polarised): 14 min on 32 vCPUs (Intel Xeon).", "Together these used 44 vCPU-hours."]}}